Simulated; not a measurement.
{"title": "The resistivity that dilute N adds to HfSi", "method": "Plane-wave PAW DFT in our DFT code, at 570 eV with a Fermi–Dirac smearing of 0.1 eV. In a small cell of 64 sites, r²SCAN relaxed each defect from one or more shaken starts with no symmetry, and the lowest end was searched for lower electronic and magnetic states in each functional but LAK, which is run without spin, and only where r²SCAN finds no moment. A moment that gains under 0.01 eV is dropped. That form, and up to two within 0.2 eV of it, were then relaxed with their symmetry held in a large cell of 192 sites at the crystal's own lattice, which chose between them. The resistivity is that of a lone defect in the infinite metal, to all orders in the large cell's self-consistent potential (on 3×3×3 k-points), and is averaged over its equivalent sites and orientations. One at.% is one defect for each 100 of the crystal's atoms. PBEsol, RPBE and LAK take the same structure, scaled to their own volume of the crystal. It's the cold, dilute limit, with no phonons, clusters or Kondo effect, and with no spin–orbit coupling unless that is named.", "our tests": "In our r²SCAN tests on about ten symmetric defects in six good metals, a denser mesh or a smearing of 0.04 eV changed the resistivity by at most 2%, and a cell of half the size by at most 4% (or 5% for one very weak scatterer). On 28 impurities' places, about twice as many fresh starts of the same kinds found nothing lower by more than about 0.01 eV, but other kinds of start often did. The functionals' spread is no bound on the error. Every guest between the sites also had a separate search, which began with it in a host atom's place. That found a lower form for about one in twelve, all in compounds, and their records give that form or tell of it. About half of all the guests between the sites also had a wider search in VASP, which led to a form lower than ours for about 4% of them, so some of the rest probably have one too. Where H, B, C, N, O, F, P, S, Cl or Ar stands for a host atom, it was also searched from farther off that site. That found a lower form or pair at about one site in five, as their records say. Other guests had that search only in a few roomy hosts. About 600 of the searched sites also had a wider search in VASP, which led to a still lower form or pair at about 4% of them, so some of the rest probably have one too.", "lab check": "This method passed its lab check on elemental metals. The main method differed from the measured residual resistivities of 67 solutes and vacancies, in 12 elemental metals, by 30% on average, where our limit for passing is 35%. The 6 vacancies were off by a factor of 1.6 on average (5 too high), and the 12 solutes in cobalt by a factor of 1.6 on average (11 too low). The worst was a magnetic solute, too low by a factor of 4.9 in r²SCAN, but within a quarter in three other functionals. The main method differed from 6 less certain values, among them Ru's only two, by a factor of 2.3 on average. We found no measurement for Rh, Ir or a compound.", "host": {"formula": "HfSi", "structure": "FeB type", "space group": "Pnma (62)", "a, b and c in r²SCAN, Å": [6.869, 3.771, 5.227]}, "defects": [{"defect": "N between the sites", "the added resistivity in the dilute limit, in µΩ·cm per at.%, as a mean over directions": {"r²SCAN": 71.6, "PBEsol": 68.1, "RPBE": 69.9, "LAK": 71.2}, "the methods' range, as % of their mean": 5, "that resistivity along each axis, in r²SCAN": {"a": 71.0, "b": 64.4, "c": 79.4}, "that resistivity from the small cell, in r²SCAN": {"relaxed": 72.6, "relaxed, with spin–orbit coupling": 114.0}, "the relaxed defect, in r²SCAN": {"nearest atoms' distances from it, Å (and those of their sites in the perfect crystal)": ["1 Si at 2.04 (2.06)", "1 Hf at 2.07 (1.92)", "1 Hf at 2.08 (1.96)", "1 Hf at 2.20 (2.24)", "1 Hf at 2.43 (2.58)", "1 Si at 2.53 (2.42)"], "largest move of a host atom, Å": 0.16, "swelling of the crystal at a fixed number of sites, Å³, from the stress": 7.4, "Bader charge, e": -1.84, "host atoms' median Bader charges, e": {"Hf": 1.38, "Si": -1.38}}, "search": {"starts": 7, "of which ended in this form": 4, "next lowest ends, in r²SCAN": [{"eV higher, in the small cell": 0.46, "nearest atoms": {"Si": 1, "Hf": 3}, "shortest distance, Å": 1.85}, {"eV higher, in the small cell": 0.58, "nearest atoms": {"Si": 2, "Hf": 3}, "shortest distance, Å": 1.78}]}, "doubts": ["Some of these results are doubtful; see the notes after them."], "notes_on_the_results": {"doubts": ["Defects add very much in this crystal, as they do in semimetals. The value is only the slope at vanishing concentration, with the pure, cold crystal's Fermi level. A whole at.% would shift and blur the bands, and may add far less, as it may at room temperature.", "Spin–orbit coupling, which these values lack, raises the small cell's by 57%."]}}, {"defect": "N bound to a vacancy on the Hf site", "the added resistivity in the dilute limit, in µΩ·cm per at.%, as a mean over directions": {"r²SCAN": 125.0, "PBEsol": 117.0, "RPBE": 121.0, "LAK": 127.0}, "the methods' range, as % of their mean": 8, "that resistivity along each axis, in r²SCAN": {"a": 125.0, "b": 112.0, "c": 139.0}, "that resistivity from the small cell, in r²SCAN": {"relaxed": 129.0, "with the host's atoms left on their sites": 131.0, "relaxed, with spin–orbit coupling": 193.0}, "the relaxed defect, in r²SCAN": {"nearest atoms' distances from it, Å (and those of their sites in the perfect crystal)": ["2 Si at 1.93 (2.17)", "1 Hf at 2.16 (2.05)", "2 Hf at 2.38 (2.50)"], "largest move of a host atom, Å": 0.35, "distance from the site's middle, Å": 1.72, "swelling of the crystal at a fixed number of sites, Å³, from the stress": -1.4, "Bader charge, e": -2.02, "host atoms' median Bader charges, e": {"Hf": 1.38, "Si": -1.38}}, "search": {"starts": 7, "of which ended in this form": 3, "next lowest ends, in r²SCAN": [{"eV higher, in the large cell": 0.12, "nearest atoms": {"Si": 2, "Hf": 3}, "shortest distance, Å": 1.92}, {"eV higher, in the small cell": 0.59, "nearest atoms": {"Si": 2, "Hf": 1}, "shortest distance, Å": 1.76}, {"eV higher, in the small cell": 2.01, "nearest atoms": {"Si": 3}, "shortest distance, Å": 1.83}]}, "doubts": ["Some of these results are doubtful; see the notes after them."], "notes_on_the_results": {"doubts": ["Defects add very much in this crystal, as they do in semimetals. The value is only the slope at vanishing concentration, with the pure, cold crystal's Fermi level. A whole at.% would shift and blur the bands, and may add far less, as it may at room temperature.", "Spin–orbit coupling, which these values lack, raises the small cell's by 50%."]}}, {"defect": "N bound to a vacancy on the Si site", "the added resistivity in the dilute limit, in µΩ·cm per at.%, as a mean over directions": {"r²SCAN": 39.8, "PBEsol": 38.9, "RPBE": 40.0, "LAK": 41.6}, "the methods' range, as % of their mean": 7, "that resistivity along each axis, in r²SCAN": {"a": 42.1, "b": 35.2, "c": 42.2}, "that resistivity from the small cell, in r²SCAN": {"relaxed": 40.4, "with the host's atoms left on their sites": 33.4, "relaxed, with spin–orbit coupling": 57.7}, "the relaxed defect, in r²SCAN": {"nearest atoms' distances from it, Å (and those of their sites in the perfect crystal)": ["1 Hf at 2.03 (1.85)", "2 Hf at 2.33 (2.60)", "2 Hf at 2.41 (2.68)"], "largest move of a host atom, Å": 0.28, "distance from the site's middle, Å": 0.86, "swelling of the crystal at a fixed number of sites, Å³, from the stress": -2.3, "Bader charge, e": -1.74, "host atoms' median Bader charges, e": {"Hf": 1.38, "Si": -1.38}}, "search": {"starts": 7, "of which ended in this form": 6, "next lowest ends, in r²SCAN": [{"eV higher, in the small cell": 1.32, "nearest atoms": {"Si": 1, "Hf": 1}, "shortest distance, Å": 1.81}]}, "doubts": ["Some of these results are doubtful; see the notes after them."], "notes_on_the_results": {"doubts": ["Defects add very much in this crystal, as they do in semimetals. The value is only the slope at vanishing concentration, with the pure, cold crystal's Fermi level. A whole at.% would shift and blur the bands, and may add far less, as it may at room temperature.", "Spin–orbit coupling, which these values lack, raises the small cell's by 43%."]}}], "where it sits": {"about": "Each place's energy over the lowest one's, in eV, with any host atom that it replaces returned to the crystal. Vibrations are left out, and this doesn't say how much dissolves. The energies depend on the host's chemical potentials, and are given at the two outer bounds, where one of its own point defects costs nothing. A compound that forms a second phase first can stop an eV or more short of either. A functional is left out if those defects lack it, or if in it they would form by themselves. A place that is lowest at both bounds is lowest at any composition, and otherwise these don't settle it.", "at the bound that is rich in Hf": {"between the sites": {"r²SCAN": 2.45, "PBEsol": 2.31, "RPBE": 2.19}, "bound to a vacancy on the Hf site": {"r²SCAN": 6.28, "PBEsol": 6.29, "RPBE": 5.57}, "bound to a vacancy on the Si site": {"r²SCAN": 0.0, "PBEsol": 0.0, "RPBE": 0.0}}, "at the bound that is rich in Si": {"between the sites": {"r²SCAN": 0.1, "PBEsol": 0.0, "RPBE": 0.01}, "bound to a vacancy on the Hf site": {"r²SCAN": 0.0, "PBEsol": 0.19, "RPBE": 0.0}, "bound to a vacancy on the Si site": {"r²SCAN": 1.58, "PBEsol": 1.47, "RPBE": 1.2}}, "halfway between those": {"between the sites": {"r²SCAN": 0.49, "PBEsol": 0.42, "RPBE": 0.5}, "bound to a vacancy on the Hf site": {"r²SCAN": 2.35, "PBEsol": 2.51, "RPBE": 2.19}, "bound to a vacancy on the Si site": {"r²SCAN": 0.0, "PBEsol": 0.0, "RPBE": 0.0}}}, "series": ["The resistivity of N between the sites in conductors for wiring (those whose own defects typically add over 60 µΩ·cm per at.%)", "The resistivity of foreign atoms between the sites of HfSi", "The resistivity of N in place of an atom in conductors for wiring (those whose own defects typically add over 60 µΩ·cm per at.%)", "The resistivity of foreign atoms on the Hf site of HfSi", "The resistivity of foreign atoms on the Si site of HfSi"], "structures, in r²SCAN": {"crystal": {"primitive vectors, Å": [[0.0, 3.7706, 0.0], [0.0, 0.0, 5.2267], [6.869, 0.0, 0.0]], "atoms, Å": ["Hf 1.2055 0.9426 1.956", "Hf 5.6635 2.828 3.2708", "Hf 2.229 2.828 4.5693", "Hf 4.64 0.9426 0.6574", "Si 0.2951 0.9426 4.4999", "Si 6.5739 2.828 0.7268", "Si 3.1394 2.828 1.8866", "Si 3.7296 0.9426 3.3401"], "supercell, in primitive vectors": [[-3, 2, 0], [3, 2, 0], [0, -2, -2]]}, "N between the sites": {"place in the crystal, Å": [2.738, 1.16, 0.754], "nearest atoms, from there": ["N 0 0 0", "Si 0.426 1.622 1.164", "Hf 2.049 -0.227 -0.144", "Hf -1.664 -0.218 1.232", "Hf -0.531 1.596 -1.415", "Hf -0.492 -1.957 -1.348", "Si 0.457 -2.151 1.242", "Si 1.038 -0.237 2.691", "Si 1.05 -0.207 -2.756", "Si -2.583 -0.214 -1.527", "Si -3.07 1.665 -0.035", "Si -3.066 -2.095 -0.027", "Hf 1.91 3.524 -0.087", "Hf -1.521 3.514 1.202", "Hf -0.516 1.645 3.791", "Hf 2.923 1.65 2.487", "Si 3.899 1.686 -0.047", "Hf -1.526 -0.212 -4.013", "Hf 2.948 1.668 -2.706", "Hf -0.519 -2.097 3.827", "Hf 2.953 -2.102 2.507", "Hf 1.922 -3.967 -0.088", "Hf -1.532 -3.959 1.214", "Si 3.907 -2.132 -0.035", "Si 0.409 1.679 -4.128", "Si 0.994 3.556 2.594"]}, "N bound to a vacancy on the Hf site": {"place in the crystal, Å": [1.206, 0.943, 1.956], "nearest atoms, from there": ["N -1.714 0 -0.175", "Si -1.295 -1.622 -1.13", "Si -1.295 1.622 -1.13", "Si 1.85 1.806 -0.053", "Si 1.85 -1.806 -0.053", "Si -0.832 0 2.63", "Si 2.511 0 1.39", "Si -0.815 0 -2.861", "Hf -2.408 -1.736 1.305", "Hf -2.408 1.736 1.305", "Hf 1.045 -1.887 -2.628", "Hf 1.045 1.887 -2.628", "Hf 1.038 1.884 2.635", "Hf 1.038 -1.884 2.635", "Hf 3.459 0 -1.301", "Hf 0.002 3.73 -0.016", "Hf 0.002 -3.73 -0.016", "Hf -3.54 0 -1.334", "Si -0.924 3.724 2.524", "Si -0.924 -3.724 2.524", "Si 2.542 0 -3.846", "Si -0.92 -3.738 -2.668", "Si -0.92 3.738 -2.668", "Si -1.495 -1.87 4.031", "Si -1.495 1.87 4.031", "Si -4.474 0 1.425"]}, "N bound to a vacancy on the Si site": {"place in the crystal, Å": [0.295, 0.943, 4.5], "nearest atoms, from there": ["N 0.244 0 -0.822", "Si -0.605 -1.822 1.481", "Si -0.605 1.822 1.481", "Hf 1.759 1.68 0", "Hf 1.759 -1.68 0", "Hf -1.331 -1.677 -1.173", "Hf -1.331 1.677 -1.173", "Hf 0.88 0 2.748", "Hf 1.009 0 -2.706", "Hf -2.575 0 1.446", "Si -3.411 0 -1.117", "Si 3.499 0 -1.212", "Si -0.016 3.718 0.02", "Si -0.016 -3.718 0.02", "Si 2.808 -1.881 2.576", "Si 2.808 1.881 2.576", "Si -0.578 -1.871 -3.796", "Si -0.578 1.871 -3.796", "Si 2.876 1.887 -2.645", "Si 2.876 -1.887 -2.645", "Hf 4.311 0 1.358", "Hf -2.517 0 -3.86", "Hf 0.913 3.748 -2.553", "Hf 0.913 -3.748 -2.553"]}}, "run_times": ["r²SCAN relaxation of the perfect crystal in our DFT code (8 atoms): 45 s on 8 vCPUs (AMD EPYC).", "r²SCAN relaxations from several starts, without symmetry, in our DFT code, 3 runs (64 to 65 atoms): 1,582 to 3,844 s each on 16 vCPUs (AMD EPYC, Intel Xeon, Intel Xeon 6975P-C).", "r²SCAN search for lower electronic states in our DFT code, in which at least one calculation stopped for want of memory: 1,325 s on 16 vCPUs (Intel Xeon).", "r²SCAN search for lower electronic states in our DFT code (65 atoms): 42 s on one H100.", "PBEsol stresses of the perfect crystal, for its volume, in our DFT code (8 atoms): 83 s on 8 vCPUs (AMD EPYC).", "PBEsol search for lower electronic states in our DFT code, in which at least one calculation stopped for want of memory: 237 s on 16 vCPUs (Intel Xeon 6975P-C).", "PBEsol search for lower electronic states in our DFT code (65 atoms): 24 s on one H100.", "RPBE stresses of the perfect crystal, for its volume, in our DFT code (8 atoms): 84 s on 8 vCPUs (AMD EPYC).", "RPBE search for lower electronic states in our DFT code, in which at least one calculation stopped for want of memory, 2 runs: 197 to 808 s each on 16 vCPUs (AMD EPYC, AMD EPYC 9755).", "RPBE search for lower electronic states in our DFT code, 2 runs (64 to 65 atoms): 28 to 29 s each on one H100.", "r²SCAN relaxation in our DFT code, in which at least one calculation stopped for want of memory, 4 runs: 202 to 1,633 s each on 16 vCPUs (AMD EPYC, AMD EPYC 9755, Intel Xeon 6975P-C).", "r²SCAN relaxation in our DFT code, 4 runs (192 to 193 atoms): 30 to 38 s each on one H100.", "r²SCAN residual resistivity in our DFT code, in which at least one calculation stopped for want of memory, 3 runs: 139 to 938 s each on 16 vCPUs (AMD EPYC 9755, Intel Xeon 6975P-C).", "r²SCAN residual resistivity in our DFT code, 3 runs (192 to 193 atoms): 33 to 61 s each on one H100.", "PBEsol residual resistivity in our DFT code, in which at least one calculation stopped for want of memory, 2 runs: 164 to 777 s each on 16 vCPUs (Intel Xeon 6975P-C).", "PBEsol residual resistivity in our DFT code, 2 runs (192 to 193 atoms): 27 to 38 s each on one H100.", "RPBE residual resistivity in our DFT code, in which at least one calculation stopped for want of memory, 3 runs: 210 to 507 s each on 16 vCPUs (Intel Xeon, Intel Xeon 6975P-C, Intel Xeon Platinum 8488C).", "RPBE residual resistivity in our DFT code, 3 runs (192 to 193 atoms): 28 to 44 s each on one H100.", "LAK stresses of the perfect crystal, for its volume, in our DFT code (8 atoms): 76 s on 8 vCPUs (AMD EPYC).", "LAK residual resistivity in our DFT code, in which at least one calculation stopped for want of memory, 3 runs: 152 to 210 s each on 16 vCPUs (Intel Xeon 6975P-C).", "LAK residual resistivity in our DFT code, 3 runs (192 to 193 atoms): 37 to 62 s each on one H100.", "r²SCAN residual resistivity in our DFT code, 5 runs (64 to 65 atoms): 325 to 890 s each on 16 vCPUs (AMD EPYC 9755, Intel Xeon, Intel Xeon 6975P-C, Intel Xeon Platinum 8375C).", "r²SCAN+SOC residual resistivity in our DFT code, in which at least one calculation stopped for want of memory, 3 runs: 9 to 127 s each on 16 vCPUs (Intel Xeon, Intel Xeon 6975P-C).", "r²SCAN+SOC residual resistivity in our DFT code, 3 runs (64 to 65 atoms): 49 to 100 s each on one H100.", "r²SCAN single point on the perfect supercell in our DFT code, 2 runs (64 to 192 atoms): 42 to 104 s each on 16 vCPUs (AMD EPYC).", "PBEsol single point on the perfect supercell in our DFT code (192 atoms): 93 s on 16 vCPUs (AMD EPYC).", "RPBE single point on the perfect supercell in our DFT code (192 atoms): 155 s on 16 vCPUs (Intel Xeon).", "r²SCAN stresses of the perfect crystal, for its volume, in our DFT code (8 atoms): 82 s on 8 vCPUs (Intel Xeon).", "r²SCAN search for lower electronic states in our DFT code, 2 runs (64 atoms): 1,029 to 1,233 s each on 16 vCPUs (Intel Xeon 6975P-C).", "PBEsol search for lower electronic states in our DFT code, 2 runs (64 atoms): 315 to 1,037 s each on 16 vCPUs (AMD EPYC, Intel Xeon).", "RPBE search for lower electronic states in our DFT code (64 atoms): 348 s on 16 vCPUs (AMD EPYC).", "PBEsol residual resistivity in our DFT code (192 atoms): 1,001 s on 16 vCPUs (Intel Xeon 6975P-C)."]}